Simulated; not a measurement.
{"film": "amorphous In–Zn oxide (In:Zn = 1:2)", "defect": "one added H", "method": "Plane-wave PAW DFT in VASP 6.6.1, with the potentials In_d, Ga_d_GW, Zn, O and H, at 450 eV, in a periodic amorphous cell of about 72 metal atoms, made self-consistent at the one k-point (¼, ¼, ¼). Each run begins with a rough one in PBEsol, which in a charged cell gives a BRMIX warning, as it starts from neutral atoms. Every run is a single point at a structure that r²SCAN relaxed in our DFT code, in a cell that a learned potential had quenched. A defect's structure is a minimum from a search about one site. It needn't be the lowest there, nor its charge the stable one. The cell has one defect for about 100 O, and a uniform background cancels any charge. Its O are matched to the perfect film's by the least movement, which also names any vacant site, and a distance from the defect is from the nearest of that site and its H. r²SCAN and LAK are meta-GGAs, and HSE06 is a screened hybrid. A shift is a core electron's binding energy, as XPS sees it, less its element's mean in the perfect cell. An initial-state shift has no hole, and is that of the depth of r²SCAN's 1s level, for the metals too. A shift with the hole comes from the cost in total energy of taking an electron from one atom's O 1s, In 3d, Ga 2p or Zn 2p shell and out of the cell, while the valence electrons relax, without spin, and the atoms and the other core electrons are held. That cost less the 1s level's depth is set against its mean over eight O, or two atoms of that metal, drawn at random from the perfect cell, and the difference is added to the initial-state shift. A defect's cell is aligned with the perfect one on the levels of the half of the atoms that lie furthest from the defect. The atoms described are any hydroxyl's O, the nearest metal to any H on metal and, where electrons are trapped, the nearby metal or pair of metals whose spheres gain most s electrons in r²SCAN. Beside an H, those must also match the metals that hold the electrons in our DFT code. If that leaves no O or no metal, the most changed one is added, which is that within 4 Å whose 1s level the defect moves most, up or down. In, Ga and Zn count as bonded to O within 2.65, 2.35 and 2.5 Å, and to H within 2.45, 2.2 and 2.25, and H to O within 1.3.", "film's_making": "The film is modelled by 7 cubic, periodic and stoichiometric cells of 156 atoms, with no surface and no hydrogen of their own. A learned potential cooled each from a melt, at 10 K/ps from 1,900 to 700 K, at no pressure. 1 more of this film's cells was dropped for beginning to crystallise. r²SCAN relaxed the cells to zero pressure, though a cube keeps a shear stress of about 1 GPa, and aged them: it put a vacancy (neutral, and +2) or a proton at each O, or a hydride beside each metal atom, relaxed, undid that and relaxed again, and kept any form that was over 0.04 eV lower with no O–O or metal–metal bond. A wider search can still find lower ones. A sputtered or ALD film isn't made so, and its structure may differ.", "known_errors": "An initial-state shift can have the wrong sign beside a defect: in our first 450 or so defects, r²SCAN's hole added 0.4 to 1.0 eV at a hydroxyl, and took 0.3 to 1.0 eV from a metal with trapped electrons, 0.2 ± 0.1 from a hydride's metal and 0.1 ± 0.2 from an O beside a vacancy. Beside a charged defect that was alone, with no free carriers, the shifts would be roughly 0.2 eV higher for each positive charge and lower for each negative one, which can be 100% of them, and that isn't added. The few drawn atoms leave the zero of the shifts with a hole unsure by about 0.04 eV, or 8% of a shift of 0.5 eV. In five defects' cells, a cutoff of 600 eV or four k-points moved r²SCAN's shifts by at most 0.01 eV, or 2% of their mean size. Between gases, such shifts were within about 5% of those of PySCF with all electrons, though each metal had only two or three gases. No larger cell was tried, and no second code has repeated a film.", "lab_check": "Against hydroxyls' measured O 1s shifts in eight crystalline hydroxides and oxyhydroxides, r²SCAN's were 14% (0.16 eV) off on average, mostly too small, which passes our bar of 25%. LAK's and HSE06's were 12% off. In amorphous InGaZnO₄, ZnGa₂O₄ and ZnAl₂O₄, seven separations of O 1s from a metal's line, less the same in that metal's own oxide, were 92% (0.23 eV) off in r²SCAN, which misses that bar, though the sources themselves scatter by 0.1 to 0.3 eV. The shifts of metal–metal bonds in GaSe and InSe had the right sign and were 33% too small, but are too few for a test. No shift at a vacancy or a hydride was checked.", "series": "XPS shifts: added H atoms in amorphous In–Zn oxide (In:Zn = 1:2)", "cell": {"name": "cell 5, site 127", "atoms_with_no_defect": "In24 Zn48 O84", "side_Å": 12.48, "film's_density_g/cm³": 6.17}, "charge": "−1", "hydrogen_is": "a hydroxyl", "atoms_within_4_Å_of_the_defect_or_described_below,_by_their_numbers_in_this_cell,_xyz_in_Å": "H 156: 0.00 0.00 0.00; O 116: 0.33 -0.57 -0.72; O 106: -0.45 1.09 1.49; Zn 37: -1.15 -1.82 -1.07; Zn 60: -2.30 0.09 0.85; Zn 33: 1.97 -1.47 0.42; Zn 34: 1.35 1.92 0.87; O 120: -1.65 -1.83 0.90; O 110: 2.27 0.24 1.49; In 16: 0.81 0.19 3.02; Zn 67: 2.43 0.71 -1.88; In 21: -0.97 1.01 -2.83; O 127: 2.05 2.39 -0.88; O 108: 0.99 -2.92 1.41; O 93: 2.99 -1.09 -1.20; Zn 63: -1.79 2.79 -1.08; Zn 71: -0.62 -2.48 2.44; O 125: -3.11 1.81 0.03; O 130: 1.17 1.05 -3.32; O 103: -0.80 -0.93 -3.55; Zn 36: -1.75 1.59 3.01; O 133: -0.85 -0.87 3.69; O 143: -0.62 -3.59 -1.59", "about_this_form": ["In r²SCAN this form's highest filled level lies over the conduction edge or within 0.3 eV of it, so in a larger cell the band may take its electrons.", "Its H is bonded as at charge +1, and metals nearby trap the two further electrons. Except in Ga-rich films with no In, such forms nearly always lie over their site's form at +1 in HSE06, even with the Fermi level at the conduction edge.", "The film doesn't go back once this defect is undone, so its changes include a lasting rearrangement."], "atoms": [{"line": "O 1s of atom 116", "is": "a hydroxyl's O", "neighbours_(and_how_many_O_each_metal_has)": "Zn at 1.97 Å (4 O), Zn at 2.19 Å (5 O); H at 0.976 Å", "from_the_defect_Å": 0.98, "in_the_perfect_film": "Zn at 1.99 Å (5 O), In at 2.06 Å (5 O), Zn at 2.09 Å (4 O), Zn at 2.27 Å (5 O)", "moved_from_there_Å": 2.67, "initial-state_shift_in_r²SCAN_eV": -0.05, "of_which_the_change_from_the_perfect_film_eV": 0.13, "shift_with_the_hole_eV": {"r²SCAN": 0.55, "LAK": 0.68, "HSE06": 0.52}}, {"line": "In 3d of atom 21", "is": "a metal with a share of the trapped electrons", "neighbours": "O at 2.08, 2.19 and 2.26 Å; nearest metal Zn at 2.62 Å", "from_the_defect_Å": 3.16, "in_the_perfect_film": "O at 2.06, 2.07, 2.07, 2.26 and 2.33 Å; nearest metal Zn at 3.08 Å", "moved_from_there_Å": 0.53, "s_electrons_gained_in_r²SCAN": 0.2, "initial-state_shift_in_r²SCAN_eV": 0.07, "of_which_the_change_from_the_perfect_film_eV": 0.02, "shift_with_the_hole_eV": {"r²SCAN": -0.49, "LAK": -0.53, "HSE06": -0.53}}], "other_atoms_within_4_Å": {"columns": "the atom (and its neighbours), its distance from the defect in Å, its initial-state shift in r²SCAN, and the change in that from the perfect film, in eV", "rows": ["O 106 (InZn3) 1.90 -0.08 0.04", "Zn 37 (4 O) 2.41 -0.22 0.09", "Zn 60 (5 O) 2.45 0.08 0.22", "Zn 33 (5 O, was 4 O) 2.49 -0.33 -0.32", "Zn 34 (4 O) 2.50 0.20 0.14", "O 120 (Zn4) 2.62 -0.30 0.04", "O 110 (In2Zn2) 2.73 0.08 -0.01", "In 16 (5 O) 3.13 0.08 0.06", "Zn 67 (4 O) 3.15 -0.39 -0.28", "O 127 (Zn4) 3.27 0.33 0.26", "O 108 (Zn4) 3.39 -0.01 0.02", "O 93 (InZn3) 3.40 -0.08 -0.30", "Zn 63 (3 O, was 4 O) 3.49 0.54 0.24", "Zn 71 (4 O) 3.53 -0.11 0.09", "O 125 (InZn3, was InZn4) 3.60 0.21 0.10", "O 130 (In3Zn, was In2Zn2) 3.67 -0.19 -0.23", "O 103 (In3) 3.75 -0.22 0.04", "Zn 36 (4 O) 3.83 0.55 0.40", "O 133 (In2Zn2) 3.89 0.06 0.08", "O 143 (Zn4, was Zn3) 3.98 -0.61 0.24"]}, "initial-state_shifts_in_r²SCAN_of_the_cell's_83_O_other_than_a_hydroxyl's": {"mean_change_from_the_perfect_film_of_the_11_within_4_Å_eV": 0.03, "greatest_eV": {"here": 0.85, "at_the_same_sites_in_the_perfect_film": 0.74}, "number_over_+0.8_eV": {"here": 1, "at_the_same_sites_in_the_perfect_film": 0}}, "rough_addition_to_the_shifts_beside_the_defect_if_it_were_alone,_with_no_background_or_free_carriers,_as_a_point_charge_in_the_film's_calculated_static_permittivity_eV": -0.19, "mean_seconds_for_one_hole_on_16_vCPUs,_with_the_last_two_starting_from_r²SCAN's_orbitals": {"the start in PBEsol": 190, "r²SCAN": 279, "LAK": 401, "HSE06": 1888}, "run_times": ["r²SCAN ground state, with core levels and field gradients, in VASP, 2 runs (156 to 157 atoms): 573 to 604 s each on 16 vCPUs (AMD EPYC, Intel Xeon).", "single points with a core hole in r²SCAN, then LAK, then HSE06, in VASP, 2 runs (157 atoms): 2,696 to 2,823 s each on 16 vCPUs (AMD EPYC, Intel Xeon).", "LAK ground state, with core levels and field gradients, in VASP (157 atoms): 617 s on 16 vCPUs (AMD EPYC).", "HSE06 ground state, with core levels and field gradients, in VASP (157 atoms): 2,164 s on 16 vCPUs (Intel Xeon)."]}